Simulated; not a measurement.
{"formula": "Cs2KFeF6", "space_group": "Fm-3m", "property": "Bader charges", "method": {"name": "r²SCAN+U (U = 2.5 eV on Fe), with Bader's analysis of the density", "program": "our DFT code", "known_error": "In our tests on over 100 crystals, our DFT code's and VASP's mean charges of an element differed by 0.01 e in the median, and by about 0.3 e at most, in perchlorates, where our DFT code's match a calculation with all the electrons."}, "notes": ["A Bader charge is not an oxidation state: in a salt it's usually smaller, and in an alloy it also counts how the atoms share the space.", "Our own script averages the atoms' charges, and gives any maximum of the density on a bond between two like atoms of a non-metal or metalloid to those atoms.", "The remaining notes are on the crystal's structure and ground state.", "In our tests on five chlorides and bromides, the gap in r²SCAN with a U was up to 1.5 eV too narrow. We have tested no fluoride, whose gap may be several eV too narrow.", "r²SCAN+U can choose the wrong magnetic order, or give one to a crystal that really has none."], "caution": "The crystal's structure or ground state is in some doubt; see the notes after the results.", "values": {"mean_charges_e": {"Cs": 0.92, "K": 0.89, "Fe": 2.13, "F": -0.81}, "mean_basin_volumes_Å3": {"Cs": 33.7, "K": 17.9, "Fe": 7.2, "F": 15.4}}, "structure": {"cell": {"a": 9.044}, "sites": [["Cs", "8c", 0.25, 0.25, 0.25], ["K", "4a", 0, 0, 0], ["Fe", "4b", 0.5, 0.5, 0.5], ["F", "24e", 0.2844, 0, 0]], "relaxed_in": "r²SCAN+U (U = 2.5 eV on Fe)", "starting_structure": "a calculated one from the Materials Project"}, "ground_state": {"method": "r²SCAN+U", "program": "our DFT code", "energy_above_hull_meV_per_atom": 0, "magnetic_order": "ferromagnetic", "kind_of_order_is_decided_in_this_method": false}, "notes_on_the_results": {"notes": ["The remaining notes are on the crystal's structure and ground state.", "The magnetic order is undecided, since the lowest states are too close to rank with confidence.", "The gap depends on the order: in r²SCAN+U and on the same k-points, another state, with opposed spins and no net moment, has a gap that is 0.09 eV wider."]}, "run_times": {"this_property": ["Our DFT code, r²SCAN+U single point with Bader charges (10 atoms, 6×6×6 k-mesh, spin-polarised): 22 s on 4 vCPUs (AMD EPYC)."]}}